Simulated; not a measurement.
{"formula": "CrCoSi", "space_group": "Pnma", "property": "refractive index and optical absorption", "method": {"name": "r²SCAN by independent particles, moved to HSE06's gap, without excitons, local fields, phonons or spin–orbit coupling", "program": "dft", "known_error": "We have no test on magnets, and in our tests on 54 other crystals with direct gaps over 1.2 eV, it missed the refractive index measured below the gap by 3% on average."}, "notes": ["HSE06 can open a false gap in a magnetic chalcogenide, pnictide or intermetallic compound of V, Cr, Fe, Co or Ni that is really a metal, or make a real gap far too wide: in one of our tests three times the measured one.", "The onsets share the error of HSE06's gap. In our tests on 44 magnetic insulators of 3d metals, HSE06 missed the measured gap, mostly an edge of absorption, by 0.7 eV on average, and was usually too wide.", "Coordinates of k are in the reciprocal axes of the conventional cell.", "The remaining notes are on the crystal's structure and ground state.", "In an intermetallic compound, boride, carbide or silicide of a transition metal, the gap in r²SCAN can be too wide as well as too narrow.", "r²SCAN can choose the wrong magnetic order, or give one to a crystal that really has none."], "caution": "Some of these results are doubtful; see the notes after them.", "structure": {"cell": {"a": 5.824, "b": 3.672, "c": 6.71}, "sites": [["Cr", "4c", 0.0205, 0.25, 0.1838], ["Co", "4c", 0.1485, 0.25, 0.5598], ["Si", "4c", 0.2715, 0.25, 0.877]], "relaxed_in": "r²SCAN", "starting_structure": "a calculated one from the Materials Project"}, "values": {"refractive_index_at_long_wavelengths": 5.15, "electronic_permittivity": 26.6, "refractive_index_at_589_nm": 5.18, "refractive_index_at_589_nm_by_polarisation": {"along a": 4.53, "along b": 5.76, "along c": 5.29}, "birefringence_at_long_wavelengths": 0.079, "birefringence_at_589_nm": 1.231, "abbe_number": null, "onset_of_direct_absorption_at_1_per_μm_eV": 0.9, "onset_above_band_gap_eV": 0.35, "onset_of_direct_absorption_at_10_per_μm_eV": 1.38, "direct_absorption_at_589_nm_per_μm": 71, "efficiency_of_an_ideal_solar_cell_0.5_μm_thick_by_direct_absorption_percent": 13.7}, "ground_state": {"method": "r²SCAN", "program": "dft", "energy_above_hull_meV_per_atom": 0, "magnetic_order": "antiferromagnetic"}, "notes_on_the_results": {"notes": ["Every transition is moved up by 0.47 eV, which makes the least direct gap 0.90 eV, as in HSE06. The band gap in HSE06 is 0.56 eV, and without phonons nothing is absorbed between the two.", "The transition across r²SCAN's least direct gap, at a point near k = (0.38, 0, 0), is weak: its Kane energy 2|p|²/m is 0.09 eV, as a mean over polarisations (0.05 along a, 0.00 along b and 0.20 along c). The first transition at that point whose mean Kane energy is 1 eV or more lies 2.86 eV higher.", "Up to 8 eV, the mean ε₂, smoothed, has a peak of 35 at 1.7 eV.", "Light of 589 nm lies above the direct gap, so the index there is the real part of a complex one, which we haven't tested and which can change fast with the wavelength. The mean index doesn't rise from 656 nm to 486, where it is 5.32 and 3.95, so it has no Abbe number.", "Sunlight (AM1.5G) offers 64.5 mA/cm² above the band gap of 0.56 eV, of which a film 500 nm thick on a mirror, with no reflection at its front, absorbs 52.0 by direct transitions. With only the radiative loss of a perfect absorber with that gap, a film's efficiency would be 13.7%. That is as uncertain as the absorption near the edge.", "The shift exceeds the gap that it corrects, so the strength of the absorption near the edge is uncertain. Where that absorption is strong, the index is uncertain too, even at long wavelengths. In a magnet one shift for all transitions is crude, and those within an ion's own shell, which colour many such crystals, are missing."]}, "run_times": {"this_property": ["HSE06 single point with band energies (12 atoms, 54 k-points, bands at 5 k-points, spin-polarised): 64 s on 16 vCPUs (AMD EPYC).", "HSE06 single point (12 atoms, 54 k-points, spin-polarised): 1.8 min on 16 vCPUs (AMD EPYC).", "r²SCAN single point with independent-particle optics, 2 runs (12 atoms, 280 k-points, spin-polarised): 3.3 min (1 k-point for the optics, 55 empty bands) and 22 min (74 empty bands) on 4 vCPUs (AMD EPYC).", "Together these used 2.4 vCPU-hours."]}}